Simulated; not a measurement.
{"formula": "SrPtOsO6", "space_group": "P312", "property": "magnetic ground state among collinear orders", "method": {"name": "r²SCAN", "program": "dft", "known_error": "On insulators without a U in our tests, it told rightly whether a magnet has a net moment or is an antiferromagnet in 124 of 135, missed measured ordered moments by 0.4 μB on average, and gave an order to 9 of 22 that really have none. Its competing phases and elements may have used any of our builds. Put on one zero, their energies agreed within 0.13 meV per atom in nine of ten, but about one magnetic run in fifty ended in another state."}, "notes": ["The moments are spins alone, and a site's is that within a sphere whose radius is about 0.4 of its atom's shortest bond. That holds only a third to three quarters of a 4d or 5d ion's spin.", "The values with spin–orbit coupling rest on a further run, with no atom moved and the spins started along c. All the others leave it out.", "The ground state's two gaps alone don't show whether spin–orbit coupling has inverted the bands.", "The magnetic orders were compared without spin–orbit coupling, which is strong on Os, and can change which is lowest."], "caution": "Some of these results are doubtful; see the notes after them.", "values": {"magnetic_order": "ferromagnetic", "kind_of_order_is_decided_in_this_method": false, "net_moment_μB_per_formula_unit": 2.0, "magnetisation_T": 0.18, "site_moments_μB": {"Os": 0.85, "O": [0.13, 0.09, 0.04]}, "with_spin_orbit": {"sizes_of_spin_moments_μB": {"Os": 0.79}, "net_spin_moment_μB_per_formula_unit": 1.89}, "without_it_on_the_same_k_points": {"sizes_of_spin_moments_μB": {"Os": 0.85}, "net_spin_moment_μB_per_formula_unit": 2.0}, "list_of_orders_from_another_structure_or_filling": [{"order": "parallel spins", "energy_meV_per_magnetic_atom": 0}, {"order": "spins opposed in none of the Os–Os pairs at 5.24 Å and 1/3 at 5.27 Å", "energy_meV_per_magnetic_atom": 0.9}, {"order": "spins opposed in all of the Os–Os pairs at 5.24 Å and 1/3 at 5.27 Å", "energy_meV_per_magnetic_atom": 9.9}, {"order": "spins opposed in none of the Os–Os pairs at 5.24 Å and all at 5.27 Å", "energy_meV_per_magnetic_atom": 9.9}]}, "structure": {"cell": {"a": 5.267, "c": 5.267}, "sites": [["Sr", "1a", 0, 0, 0], ["Pt", "1d", "1/3", "2/3", 0.5], ["Os", "1f", "2/3", "1/3", 0.5], ["O", "6l", 0.3809, 0.0105, 0.2992]], "relaxed_in": "r²SCAN", "starting_structure": "a calculated one from the Alexandria database"}, "ground_state": {"method": "r²SCAN", "program": "dft", "energy_above_hull_meV_per_atom": 25}, "notes_on_the_results": {"notes": ["By their coarse meshes of k-points, the list's energies can be several meV off.", "The runs in the list of orders had another structure, spin state or filling of the orbitals than the ground state, so their energies don't measure the coupling of its spins.", "The magnetic order is undecided, since the lowest states are too close to rank with confidence. One of them has opposed spins and no net moment, and the values are for another.", "This is the lowest state found from 22 collinear starts. The list's distances and energies, per Os, are from rougher runs with fewer k-points, on one structure close to the final one. With the two compared states relaxed and with the full k-points, the best other state lies 0.9 meV per Os higher. The list leaves out further states, from +14.9 up.", "Parallel spins gain 35 meV per Os on leaving the crystal's symmetry, under which the electrons share a degenerate level's orbitals equally. That comes from filling some of those orbitals rather than others, together with the distortion, and mostly from the filling if the atoms hardly move.", "A distortion to a lower symmetry strains the crystal by up to 0.9% and shifts atoms by up to 0.05 Å, which is averaged out in the structure that is given. Before that averaging, Os has 6 O (2 at 1.90, 2 at 1.92 and 2 at 1.96 Å).", "Without a U, the gap in r²SCAN of a compound with moments on an open d shell can be several times too narrow."]}}